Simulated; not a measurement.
{"formula": "NaCl", "space_group": "Fm-3m", "property": "relaxed structure and ground state", "method": {"name": "revPBE", "program": "dft", "in_general": "The crystal is relaxed with density functional theory in a plane-wave PAW code, using revPBE, a GGA functional, with spin. DFT starts from a learned potential's guess (PET-MAD or PET-OMat) where that lies near the starting structure, and from the starting structure too where the guess goes far. A few collinear magnetic orders are tried wherever a moment survives, and the relaxation keeps the starting symmetry unless such an order lowers it. All this is at 0 K, for perfectly ordered crystals, without zero-point energy, spin–orbit coupling, a Hubbard U or long-range dispersion forces."}, "values": {"volume_Å3_per_atom": 24.7, "density_g_per_cm3": 1.96, "formation_energy_eV_per_atom": -1.786, "band_gap_eV": 5.04, "least_direct_gap_eV": 5.04, "magnetic_order": "none"}, "structure": {"cell": {"a": 5.825}, "sites": [["Na", "4a", 0, 0, 0], ["Cl", "4b", 0.5, 0.5, 0.5]], "relaxed_in": "revPBE", "starting_structure": "a measured one from the Crystallography Open Database", "before_relaxation": {"space_group": "Fm-3m", "cell": {"a": 5.639}, "sites": [["Na", "4a", 0, 0, 0], ["Cl", "4b", 0.5, 0.5, 0.5]]}}, "measured": ["Measured at 295 K: a = 5.639 Å (Jürgens et al., Inorganic Chemistry, 2000; COD 4300180). The relaxed volume is 10.2% larger."], "notes_on_the_results": {"notes": ["Relaxed NaCl: space group Fm-3m, 2 atoms in the primitive cell, 24.70 Å³ per atom, 1.96 g/cm³", "Neighbours: Na has 6 Cl at 2.91 Å [NaCl₆ octahedron]. Cl has 6 Na at 2.91 Å.", "Formation energy: −1.786 eV per atom, from bcc Na (space group Im-3m) and Cl₂ molecules.", "Magnetism: no moments survive from a start with parallel spins.", "Band gap (revPBE): 5.04 eV, direct, at Γ."]}, "run_times": {"this_calculation": ["revPBE single point, 2 runs (2 atoms): 1 s (9×9×9 k-mesh) and 3 s (6×6×6 k-mesh, spin-polarised) on 4 vCPUs (Intel Xeon).", "revPBE relaxation (2 atoms, 6×6×6 k-mesh, 5 steps): 1 s on 4 vCPUs (Intel Xeon).", "revPBE single point with band energies, 2 runs (2 atoms, 6×6×6 k-mesh): 1 s (bands at 45 k-points) and 1 s (bands at 2 k-points) on 4 vCPUs (Intel Xeon).", "Together these used 28 vCPU-seconds."]}}